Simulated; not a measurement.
{"formula": "Cu2PtF6", "space_group": "C2/c", "property": "magnetic ground state among collinear orders", "method": {"name": "r²SCAN+rVV10", "program": "dft", "known_error": "On oxides and halides that come out as metals without a U in our tests, it told rightly whether a magnet has a net moment or is an antiferromagnet in 25 of 44, and gave moments to 32 of 38 that have no magnetic order. Its competing phases and elements may have used any of our builds. Put on one zero, their energies agreed within 0.13 meV per atom in nine of ten, but about one magnetic run in fifty ended in another state."}, "notes": ["The moments are spins alone, and a site's is that within a sphere whose radius is about 0.4 of its atom's shortest bond.", "A label such as F1 counts that element's sites, in the structure's order.", "The values with spin–orbit coupling rest on a further run, with no atom moved and the spins started along c. All the others leave it out.", "Without a U, r²SCAN+rVV10 can turn an insulating oxide or halide with moments into a metal.", "r²SCAN+rVV10 can give a metal moments that are too large, or that the real one lacks, and can choose the wrong order."], "caution": "Some of these results are doubtful; see the notes after them.", "values": {"magnetic_order": "antiferromagnetic", "kind_of_order_is_decided_in_this_method": false, "net_moment_μB_per_formula_unit": 0.0, "site_moments_μB": {"Cu": [0.62, -0.62], "F1": [0.04, -0.04], "F2": [0.03, -0.03]}, "with_spin_orbit": {"sizes_of_spin_moments_μB": {"Cu": 0.62}, "net_spin_moment_μB_per_formula_unit": 0.0}, "without_it_on_the_same_k_points": {"sizes_of_spin_moments_μB": {"Cu": 0.63}, "net_spin_moment_μB_per_formula_unit": 0.09}, "list_of_orders": [{"order": "the ground state's order (spins opposed in all of the Cu–Cu pairs at 3.29 Å, none at 3.42 Å, none at 3.64 Å and all at 3.67 Å)", "energy_meV_per_magnetic_atom": -1.3}, {"order": "parallel spins", "energy_meV_per_magnetic_atom": 0}, {"order": "spins opposed in none of the Cu–Cu pairs at 3.29 Å, half at 3.42 Å, half at 3.64 Å and half at 3.67 Å", "energy_meV_per_magnetic_atom": 0.2}, {"order": "spins opposed in none of the Cu–Cu pairs at 3.29 Å, all at 3.42 Å, none at 3.64 Å and none at 3.67 Å", "energy_meV_per_magnetic_atom": 1.4}]}, "structure": {"cell": {"a": 10.238, "b": 8.148, "c": 5.475, "beta": 103.28}, "sites": [["Cu", "8f", 0.1321, 0.1514, 0.1207], ["Pt", "4e", 0, 0.5158, 0.25], ["F", "8f", 0.136, 0.3417, 0.3296], ["F", "8f", 0.1355, 0.3056, 0.8396], ["F", "8f", 0.1225, 0.0282, 0.4081]], "relaxed_in": "r²SCAN+rVV10", "starting_structure": "a calculated one from the Alexandria database"}, "ground_state": {"method": "r²SCAN+rVV10", "program": "dft", "energy_above_hull_meV_per_atom": 97}, "notes_on_the_results": {"notes": ["By their coarse meshes of k-points, the list's energies can be several meV off.", "The magnetic order is undecided, since the lowest states are too close to rank with confidence. One of them has a net moment of 1.6 μB per formula unit, and the values are for another. Spins are opposed in all of the Cu–Cu pairs at 3.33 Å and in none at 3.41 Å. The spins form (001) layers 1.4 Å apart, two up and two down. The pairs that F bridges at over 140° are Cu–F–Cu at 3.69 Å (159°), all opposed.", "This is the lowest state found from 18 collinear starts. The list's distances and energies, per Cu, are from rougher runs with fewer k-points, on the structure relaxed from parallel spins. With the two compared states relaxed and with the full k-points, this state lies 3.1 meV per Cu below parallel spins. The list leaves out further states, from +2.8 up."]}}